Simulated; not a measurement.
{"formula": "SrRh2Sn2", "space_group": "I4/mmm", "property": "relaxed structure and formation energy", "method": {"name": "r²SCAN", "program": "dft", "known_error": "On alloys and other crystals with few anions or none in our tests, it missed measured formation enthalpies by 0.05 eV per atom and volumes by 1.5% on average. Its competing phases and elements may have used any of our builds. Put on one zero, their energies agreed within 0.13 meV per atom in nine of ten, but about one magnetic run in fifty ended in another state."}, "notes": ["A learned potential took the relaxation's first steps, and DFT finished it. No distortion of lower symmetry was looked for, except any that an order of spins or orbitals brings, so the crystal may be unstable against one.", "The values with spin–orbit coupling rest on a further run, with no atom moved. All the others leave it out.", "The hull is built from a list of measured and predicted phases of these elements, in the same method. Most of those were relaxed by a learned potential and then loosely by DFT, which in a few left the potential's cell as it was.", "In our tests the cohesive energies of 22 transition metals missed by 0.4 eV per atom on average, and a compound carries its elements' errors in proportion.", "The states at the Fermi level are averaged over about 0.1 eV.", "The formation energy is relative to fcc Sr (ferromagnetic in r²SCAN, unlike the real metal; the moments lower that metal by about 8 meV per Sr atom), fcc Rh and grey Sn.", "r²SCAN puts grey tin, the reference for Sn, about 0.1 eV per atom too far below white tin, the metal (against the real difference in Mehl et al., arXiv:2010.07168). So a metal's formation energy can be about 0.1 eV too high for each Sn atom, as our fit to measured intermetallics also finds, with a wide scatter. That changes its energy above the hull only where elemental Sn is a competing phase."], "values": {"formation_energy_eV_per_atom": -0.672, "energy_above_hull_meV_per_atom": 7, "cohesive_energy_eV_per_atom": 4.51, "band_gap_eV": 0.0, "states_at_fermi_level_per_eV_per_atom": 0.33, "unenhanced_sommerfeld_coefficient_mJ_per_K2_per_mol_of_atoms": 0.78, "density_g_per_cm3": 7.77, "volume_Å3_per_atom": 22.69, "magnetic_order": "none", "formation_energy_with_spin_orbit_eV_per_atom": -0.67, "band_gap_with_spin_orbit_eV": 0.0, "states_at_fermi_level_with_spin_orbit_per_eV_per_atom": 0.33, "dimensions_of_bonding": 3, "is_polar": false, "nearest_neighbours_Å": {"Rh–Sn": 2.6, "Sr–Sn": 3.49}, "neighbours": {"Sr": "8 Sn at 3.49 Å and 8 Rh at 3.64 Å", "Rh": "4 Sn at 2.60 Å, 4 Rh at 3.14 Å and 4 Sr at 3.64 Å", "Sn": "4 Rh at 2.60 Å, 1 Sn at 3.05 Å and 4 Sr at 3.49 Å"}, "lowest_mixture_of_other_formulas": [{"formula": "Sr3Rh4Sn4", "space_group": "I-43m", "share_of_atoms": 0.489, "formation_energy_eV_per_atom": -0.705, "structure_is_by_analogy": true}, {"formula": "SrRh3Sn2", "space_group": "P6/mmm", "share_of_atoms": 0.267, "formation_energy_eV_per_atom": -0.601, "structure_is_from": "Alexandria"}, {"formula": "SrRh4Sn6", "space_group": "I-42m", "share_of_atoms": 0.244, "formation_energy_eV_per_atom": -0.594, "structure_is_from": "OQMD"}], "energy_above_that_mixture_meV_per_atom": -22}, "structure": {"cell": {"a": 4.434, "c": 11.542}, "sites": [["Sr", "2a", 0, 0, 0], ["Rh", "4d", 0, 0.5, 0.25], ["Sn", "4e", 0, 0, 0.3677]], "relaxed_in": "r²SCAN", "before_relaxation": {"source": "a calculated one from the Open Quantum Materials Database", "space_group": "I4/mmm", "cell": {"a": 4.462, "c": 11.548}, "sites": [["Sr", "2a", 0, 0, 0], ["Rh", "4d", 0, 0.5, 0.25], ["Sn", "4e", 0, 0, 0.3693]]}}, "notes_on_the_results": {"notes": ["The crystal lies 7 meV per atom above another structure of this formula, one from OQMD in space group P4/nmm. That structure has a formation energy of −0.679 eV per atom and 22.2 Å³ per atom, and is listed with 10 atoms in its primitive cell. On its own mesh of k-points, that structure's gap is zero in r²SCAN.", "The relaxed crystal is itself among the listed phases, one built by analogy with a form of SrRh₂Ge₂.", "No lower state came from starting with parallel spins."]}, "run_times": {"relaxation_and_ground_state": ["The learned potential PET-MAD, first guess at the structure, which DFT may not use (5 atoms): 13 s on 4 vCPUs (AMD EPYC).", "r²SCAN single point, 5 runs (5 atoms): from 5 s (256 k-points, light settings) to 10 s (864 k-points) on 4 vCPUs, summing to 37 s.", "r²SCAN relaxation (5 atoms, 400 k-points, 6 steps): 17 s on 4 vCPUs (AMD EPYC).", "r²SCAN single point with band energies (5 atoms, 400 k-points, bands at 184 k-points): 18 s on 4 vCPUs (AMD EPYC).", "r²SCAN single point with density of states (5 atoms, 243 k-points, 1,944-point k-mesh for the density of states): 13 s on 4 vCPUs (AMD EPYC).", "r²SCAN+SOC single point with density of states (5 atoms, 243 k-points, 1,944-point k-mesh for the density of states): 17 s on 16 vCPUs (AMD EPYC).", "Together these used 11 vCPU-minutes."]}}